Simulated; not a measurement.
{"formula": "Ta6Rh5Pt", "space_group": "Immm", "property": "electric field gradients and quadrupole couplings", "method": {"name": "r²SCAN", "program": "dft", "known_error": "In our tests on 74 crystals, 83 quadrupole couplings of various elements lay typically 10% from the measured ones, and within 25% four times in five, though small ones can be far off."}, "notes": ["Spin–orbit coupling is left out, which can move the gradients at and beside Ta and Pt. In our tests it moved some heavy elements' by next to nothing, and Bi's in Bi₂Se₃ by over half."], "caution": "Some of these results are doubtful; see the notes after them.", "structure": {"cell": {"a": 4.018, "b": 7.767, "c": 12.061}, "sites": [["Ta", "4g", 0, 0.2448, 0], ["Ta", "8l", 0, 0.2528, 0.3327], ["Rh", "2b", 0, 0.5, 0.5], ["Rh", "4i", 0, 0, 0.1679], ["Rh", "4j", 0.5, 0, 0.3349], ["Pt", "2c", 0.5, 0.5, 0]], "relaxed_in": "r²SCAN", "starting_structure": "a calculated one from the Alexandria database"}, "values": {"sites": null}, "ground_state": {"method": "r²SCAN", "program": "dft", "energy_above_hull_meV_per_atom": 14, "magnetic_order": "none"}, "notes_on_the_results": {"notes": ["The gradients are for atoms at rest. Vzz is the tensor's principal value of largest size, in 10²¹ V/m², and η its asymmetry. A site's number counts its element's sites in the structure's order. None is given as a value, since a gradient at Pt didn't settle.", "The gradient at Pt didn't settle, since its Vzz of about −1.90 changes by 0.70 on a coarser mesh of k-points.", "Vzz at other sites: Ta1 −0.92 (with η = 0.84, so of unsure sign), Ta2 +1.01, Rh1 +1.70, Rh2 +1.29, Rh3 −0.04. Vzz at Rh3 is unsure, since it changes much with the k-points.", "At another element's site that isn't called unsure, a coarser mesh of k-points may change the gradient by up to a quarter, or by 0.04 × 10²¹ V/m² where it is small."]}, "run_times": {"this_property": ["r²SCAN single point with electric field gradients, 2 runs (12 atoms, 800 eV cutoff): 38 s (540 k-points) and 64 s (1,080 k-points) on 16 vCPUs (AMD EPYC)."]}}